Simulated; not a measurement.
{"what": "The least recoil energy that knocks InF off a surface, as in sputtering and in the ion step of plasma atomic layer etching", "surface": "bare amorphous InGaZnO₄, then modified (O replaced by 2 F: 1 in the cell, or 0.9 per nm²)", "kick": "It's given to the group InF, led by its In, with ligands that it shared with its neighbours, along the outward normal. All its atoms get the same velocity, whereas a real collision usually hits one. Of a recoil of the In alone, only 86% would be the motion of the group as a whole, so its threshold could be quite different.", "series": "Other records change the material, its ending, the modifier, its coverage, the kicked atoms or the angle.", "method": "Born–Oppenheimer molecular dynamics in plane-wave PAW DFT, with r²SCAN in VASP, a cutoff of 400 eV and no dipole correction. It has Γ alone, Gaussian smearing of 0.08 eV, whose free energy it follows, and the PAW files F, Ga_d, H, In_d, O and Zn.", "search": "The kicked atoms are given one common velocity, and the rest start still, at 0 K. Velocity Verlet moves them on VASP's forces, with no thermostat and a time step that keeps each move under about 0.1 Å. As bonds stretch, the electrons are solved again from spin-polarised starts, and a lower state is taken. A trial near the threshold then goes back to about where that state became the lower. The energy that it still gains is added to the outward motion of the kicked atoms and their ligands. A trial ends once the leading atom has turned back, or has come clear, with whatever it carries, by 2.5 Å more than the covalent radii's sum and at least 4 Å, or by 0.8 Å less once it's over the whole slab and pulled by under 0.2 eV/Å. One that does neither in 1.6 ps or 700 steps, or that nears the slab's next image, counts as not leaving. One that is clear counts as leaving if it has energy to spare. That is its kinetic energy along the normal, less the binding that remains and the numerical drift of the total energy, of which a hot molecule, or one with atoms that weren't kicked, is charged only its rise's share. The binding comes from the slab and the fragment calculated apart, each neutral and as it stands. Kicks are tried until one that takes it off and one that doesn't lie within 6%. That assumes that a stronger kick never does less, which can fail where the atom runs into others or can take them with it. Where that seemed likely, a weaker kick was tried too.", "limits": "This is one site and one direction, and counts only the first flight. What leaves is taken to be neutral, and the electrons stay in their lowest state that was found. Their total spin is free to change, which a real flight may be too quick for, and would then cost more. There are no vibrations, which would spread the threshold, and no spin–orbit coupling, which would lower it for a heavy open-shell atom. It isn't the ion energy at which sputtering begins, since an ion passes on only part of its energy, and that has to be turned outwards.", "check_against_measurements": "Three thresholds in r²SCAN were checked against electron-beam damage. A threshold's largest part is the energy to free an atom, which was checked by 24 elements' cohesive energies, without zero-point or spin–orbit terms. In r²SCAN those are a mean of 0.36 eV (6%) off, and the differences between elements 0.51 eV (25%), of which 94% have the right sign. The three thresholds meet the marks that were set beforehand, and those differences miss theirs, of 20%. Neither check has a surface of this sort, so it's unchecked.", "slab": "Ga₁₂In₁₂Zn₁₂F₂H₆O₅₀, over 116 Å². The slab was cut from a glass that the learned potential PET-MAD-S 1.6 quenched from the melt, and that r²SCAN+rVV10 relaxed to zero stress. Its lower part is held, and carries three split water molecules. That potential placed the water, and annealed the slab, and r²SCAN+rVV10 then chose among several forms. Of the surface before its modification: This is one patch of 1.2 nm² of one glass, whose sites differ from each other and from other patches'. The modified layer is the lowest, in r²SCAN+rVV10 in our DFT code, of those that learned potentials proposed after 4,931 trial structures. A plasma leaves a layer that is less ordered, and often thicker. Its lattice is r²SCAN+rVV10's, from our DFT code. Its free atoms were relaxed in r²SCAN in VASP, to a largest force of 0.04 eV/Å.", "threshold_in_r²SCAN": {"eV": 12.8, "between_eV": [12.42, 13.1], "found": "as the middle of those two kicks, to within 2.7%", "the_In_leaves_just_above_it_as": "InF", "ratio_to_the_frozen_removal_energy": 1.76}, "the_kicked_atoms": {"about": "In r²SCAN, before the kick. Bonds are judged by distance, up to 1.25 times the covalent radii's sum, but none is counted between a compound's cations, and only one for an H on a non-metal. Bader's charges scatter by about 0.1 e between like atoms.", "kicked_mass_Da": 133.8, "depth_of_the_In_under_the_highest_atom_Å": 1.1, "bonds_to_the_rest_Å": {"In–O": [1.97, 1.99, 2.15], "F–Ga": [1.94]}, "bonds_within_the_group_Å": {"In–F": [2.12]}, "Bader_charges_e": {"the_kicked_In": 1.85, "the_whole_group": 1.1, "mean_of_the_atoms_that_hold_it": {"Ga": 1.93, "O": -1.21}}, "the_slab's_gap_on_these_k_points_eV": 1.98}, "frozen_removal_energy": {"about": "The energy to take the kicked atoms far away with every atom frozen, theirs and the slab's, as single points on the r²SCAN structure. The slab and the free atoms are each neutral, and each the lowest that a few starting spins led to. The other methods start from r²SCAN's electronic states, and only rVV10 has long-range dispersion. Nothing relaxes, so it's more than a desorption energy.", "eV": {"r²SCAN": 7.27, "r²SCAN+rVV10": 7.57, "PBEsol": 7.45, "RPBE": 5.65, "HSE06": 6.96}, "the_methods": "agree that it costs energy", "spread_eV": 1.91, "spread_%_of_r²SCAN's": 26.3, "moments_in_r²SCAN_μB": {"free InF": 0, "the slab that is left": 2.0}}, "trials_in_r²SCAN": [{"kick_eV": 10.48, "outcome": "the In turned back", "after_fs": 168, "steps_calculated": 60, "highest_rise_of_the_group's_centre_Å": 2.64, "gained_by_changes_of_spin_state_eV": 0.01, "drift_of_the_total_energy_%_of_the_kick": 0.9}, {"kick_eV": 12.42, "outcome": "the In turned back", "after_fs": 261, "steps_calculated": 96, "highest_rise_of_the_group's_centre_Å": 3.67, "gained_by_changes_of_spin_state_eV": 0.06, "drift_of_the_total_energy_%_of_the_kick": 1.3}, {"kick_eV": 13.1, "outcome": "InF leaves", "after_fs": 223, "steps_calculated": 90, "highest_rise_of_the_group's_centre_Å": 4.47, "kinetic_energy_along_the_normal_eV": 0.62, "binding_that_remains_eV": 0.09, "spare_eV": 0.46, "gained_by_changes_of_spin_state_eV": 0.05, "drift_of_the_total_energy_%_of_the_kick": 1.1}], "the_slowest_flight_that_left": {"about": "In r²SCAN, after the kick of 13.1 eV. The rise, the kinetic energy and the pull are along the normal, for the centre of mass of the kicked atoms with any ligands that hung on them, less any that have broken away. Their moment is that within the PAW spheres, which hold only part of it.", "columns": ["fs", "rise_Å", "kinetic_energy_eV", "the_cell's_potential_energy_eV", "pull_back_eV_per_Å", "moment_μB"], "rows": [[13.51, 0.57, 11.59, 1.33, 3.98, 0.0], [24.61, 1.01, 9.69, 2.78, 4.62, 0.0], [39.52, 1.53, 7.19, 4.97, 4.91, 0.0], [55.83, 2.01, 5.09, 6.52, 3.63, 0.3], [78.43, 2.56, 3.45, 7.62, 2.64, 0.48], [102.43, 3.05, 2.26, 8.69, 2.44, 0.44], [132.43, 3.52, 1.22, 9.82, 1.71, 0.32], [174.42, 4.0, 0.74, 10.09, 0.62, 0.12]], "hardest_pull_eV_per_Å": 4.91, "at_a_rise_of_Å": 1.53, "as_InF_comes_clear": {"angle_from_the_normal_deg": 48, "kinetic_energy_of_its_sideways_motion_eV": 0.77, "kinetic_energy_of_its_rotation_and_vibration_eV": 0.08, "kinetic_energy_of_the_slab_eV": 2.8, "largest_move_of_an_atom_of_the_slab_Å": 0.76}}, "tests_of_the_method": {"The frozen removal energy in r²SCAN on a shifted 2×2 mesh": {"eV": 7.28, "difference_eV": 0.02, "difference_%": 0.2}}, "structure": {"about": "In Å, with atoms counted from 0.", "cell": [[10.829, 0.0, 0.0], [0.318, 10.751, 0.0], [0.0, 0.0, 25.2]], "symbols": ["O", "O", "Zn", "Zn", "O", "In", "In", "O", "O", "O", "Zn", "O", "O", "In", "Ga", "Ga", "O", "O", "O", "O", "O", "Zn", "O", "In", "In", "O", "O", "O", "O", "In", "O", "In", "Zn", "O", "Ga", "Zn", "In", "O", "Zn", "O", "O", "H", "H", "O", "H", "H", "O", "H", "H", "In", "O", "O", "O", "O", "Ga", "O", "O", "Zn", "O", "O", "Ga", "O", "O", "O", "O", "Ga", "Ga", "In", "Zn", "Zn", "In", "In", "Ga", "O", "O", "O", "O", "Ga", "O", "O", "Zn", "O", "Zn", "O", "O", "O", "O", "O", "Ga", "Ga", "Ga", "O", "F", "F"], "positions": [[8.868, 9.608, 3.05], [4.489, 2.702, 5.114], [3.717, 7.121, 3.902], [6.086, 3.032, 4.03], [6.423, 4.947, 3.963], [3.377, 4.463, 5.578], [2.622, 1.39, 5.402], [1.716, 3.176, 5.243], [3.888, 10.652, 4.162], [0.259, 7.92, 5.051], [0.766, 6.134, 4.088], [2.601, 5.678, 4.016], [10.501, 5.272, 5.447], [7.698, 0.346, 4.124], [4.83, 9.322, 5.173], [9.493, 8.29, 4.071], [5.386, 7.717, 4.442], [3.435, 8.628, 6.243], [8.09, 4.944, 6.619], [6.345, 10.305, 5.376], [8.415, 7.617, 5.45], [1.709, 9.127, 5.236], [9.246, 10.39, 5.787], [6.727, 6.307, 5.645], [10.23, 7.105, 6.838], [7.258, 2.042, 5.269], [2.184, 5.177, 7.183], [3.678, 0.929, 7.12], [9.913, 2.411, 6.734], [0.573, 3.853, 6.89], [4.987, 5.459, 6.582], [7.68, 9.351, 6.783], [4.381, 7.154, 7.381], [0.994, 0.127, 5.881], [10.218, 0.599, 6.681], [8.079, 2.971, 6.749], [5.629, 1.426, 6.6], [6.286, 7.765, 7.385], [2.419, 8.978, 7.968], [6.467, 2.804, 7.964], [10.09, 6.826, 2.95], [9.985, 6.903, 2.0], [9.552, 5.044, 5.396], [6.706, 1.677, 2.732], [6.159, 1.301, 2.038], [6.772, 5.285, 3.134], [2.513, 8.651, 3.381], [1.832, 8.44, 2.737], [3.297, 10.146, 3.561], [2.277, 5.456, 9.229], [0.588, 8.487, 7.908], [3.251, 7.337, 8.909], [10.411, 5.494, 8.181], [7.119, 5.664, 9.17], [10.222, 9.257, 9.087], [8.813, 8.291, 8.223], [6.534, 0.061, 8.033], [5.651, 4.558, 8.299], [2.858, 10.266, 9.314], [1.491, 2.402, 8.421], [2.932, 1.253, 8.785], [9.971, 0.314, 8.562], [4.195, 4.617, 9.627], [4.291, 1.735, 9.977], [8.973, 3.399, 9.312], [8.661, 4.988, 8.424], [7.123, 7.527, 9.157], [6.345, 1.187, 9.7], [3.88, 8.403, 10.419], [9.014, 0.132, 11.417], [1.985, 2.984, 12.107], [10.661, 2.096, 9.674], [4.692, 3.373, 10.891], [7.421, 7.908, 13.101], [8.342, 7.82, 10.634], [1.188, 1.389, 11.214], [10.461, 6.839, 12.662], [8.253, 3.411, 11.052], [7.441, 10.645, 11.253], [1.045, 4.217, 10.622], [0.848, 8.076, 11.899], [9.354, 1.981, 11.45], [1.918, 10.349, 11.044], [3.848, 3.495, 12.487], [6.503, 2.926, 10.982], [5.781, 8.373, 10.297], [8.918, 5.001, 11.757], [10.667, 9.579, 10.895], [8.625, 6.859, 12.217], [7.017, 8.88, 11.593], [10.801, 5.252, 11.729], [2.599, 8.757, 11.81], [0.906, 6.697, 10.395], [0.605, 4.163, 13.209]], "held_atoms": [0, 1, 2, 3, 4, 5, 6, 7, 8, 9, 10, 11, 12, 13, 14, 15, 16, 17, 18, 19, 20, 21, 22, 23, 24, 25, 26, 27, 28, 29, 30, 31, 32, 33, 34, 35, 36, 37, 38, 39, 40, 41, 42, 43, 44, 45, 46, 47, 48], "kicked_atoms": [70, 93], "direction_of_the_kick": [0, 0, 1], "moves_of_over_0.2_Å_by_the_end_of_the_trial_at_13.1_eV": {"Zn 57": [0.04, -0.3, 0.7], "O 58": [0.03, -0.19, 0.11], "Ga 60": [-0.1, -0.22, -0.04], "O 62": [-0.28, -0.34, 0.2], "O 63": [-0.22, -0.29, 0.18], "O 64": [-0.12, 0.11, 0.19], "In 70": [1.31, -0.59, 4.38], "In 71": [0.03, 0.32, 0.26], "Ga 72": [-0.47, -0.31, 0.18], "O 75": [0.15, -0.06, -0.4], "O 76": [-0.01, 0.03, -0.25], "Ga 77": [-0.2, 0.03, 0.16], "O 79": [-0.17, 0.04, -0.13], "Zn 80": [-0.05, 0.18, -0.16], "O 81": [-0.17, 0.03, 0.15], "Zn 82": [0.46, 0.03, 0.3], "O 83": [-0.38, -0.37, 0.27], "O 84": [-0.31, 0.14, 0.0], "Ga 90": [-0.14, 0.26, -0.59], "F 92": [0.15, 0.12, -0.13], "F 93": [1.74, -1.16, 5.05]}}, "run_times": ["r²SCAN relaxation in VASP (94 atoms): 1,191 s on 16 vCPUs (Intel Xeon).", "single point in VASP (r²SCAN), 5 runs (92 to 94 atoms): 164 to 2,646 s each on 16 vCPUs (AMD EPYC, Intel Xeon).", "single points of a free atom or molecule in VASP, in several spin states (r²SCAN), 2 runs (2 atoms): 57 to 67 s each on 16 vCPUs (AMD EPYC).", "a leg of a r²SCAN trajectory in VASP, 13 runs (94 atoms): 1,990 to 6,312 s each on 16 vCPUs (AMD EPYC).", "single points in VASP (r²SCAN, r²SCAN+rVV10, PBEsol, RPBE), 2 runs (92 to 94 atoms): 465 to 1,538 s each on 16 vCPUs (AMD EPYC).", "single points of a free atom or molecule in VASP, in several spin states (r²SCAN, r²SCAN+rVV10, PBEsol, RPBE) (2 atoms): 84 s on 16 vCPUs (AMD EPYC).", "r²SCAN single point in VASP, with Bader's charges by critic2 (94 atoms): 271 s on 16 vCPUs (AMD EPYC).", "single points in VASP (r²SCAN, HSE06), 2 runs (92 to 94 atoms): 824 to 3,788 s each on 16 vCPUs (AMD EPYC, Intel Xeon).", "single points of a free atom or molecule in VASP, in several spin states (r²SCAN, HSE06) (2 atoms): 92 s on 16 vCPUs (Intel Xeon)."]}